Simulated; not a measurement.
{"formula": "Co3Ir", "space_group": "P-6m2", "property": "Mössbauer parameters", "of": {"nucleus": "193Ir"}, "method": {"name": "r²SCAN", "program": "dft", "known_error": "These runs use the DFT code's usual PAW data, as the ground state did."}, "notes": ["The hyperfine field rests on the calculated magnetic order, leaves out its orbital and dipolar parts, which can be as large, and isn't given as a value. It has hardly been tested at this nucleus, and may be several times off.", "Spin–orbit coupling is left out, which can move the gradients at and beside Ir. In our tests it moved some heavy elements' by next to nothing, and Bi's in Bi₂Se₃ by over half.", "The gradients are those of the magnetic state, whose order, uneven filling of the orbitals or slight distortion can give a site a gradient or an asymmetry that the structure's symmetry forbids.", "The remaining notes are on the crystal's structure and ground state.", "r²SCAN puts the magnetic metals Cr, Fe and Co too low in energy beside many of their compounds, so one that has been made can seem unstable, most of all where that element is among its competing phases.", "r²SCAN can give a metal moments that are too large, or that the real one lacks, and can choose the wrong order."], "caution": "The crystal's structure or ground state is in some doubt; see the notes after the results.", "structure": {"cell": {"a": 2.603, "c": 8.131}, "sites": [["Co", "1a", 0, 0, 0], ["Co", "2h", "1/3", "2/3", 0.2384], ["Ir", "1b", 0, 0, 0.5]], "relaxed_in": "r²SCAN", "starting_structure": "a calculated one from the Materials Project"}, "values": {"sites": {"Ir": {"isomer_shift_mm_per_s": 0.9, "quadrupole_splitting_mm_per_s": 0.38, "Vzz_1e21_V_per_m2": 2.48, "asymmetry": 0, "Vzz_axis": "along c", "contact_hyperfine_field_T": null}}}, "ground_state": {"method": "r²SCAN", "program": "dft", "energy_above_hull_meV_per_atom": 63, "magnetic_order": "ferromagnetic"}, "notes_on_the_results": {"notes": ["The parameters are for atoms at rest. Velocities are for the γ ray of 73 keV. The splitting has the sign of eQVzz, for the ground level's tabulated quadrupole moment Q of +751 mb (Stone, IAEA, INDC(NDS)-0833, 2021).", "At Ir, a coarser mesh of k-points changes the quadrupole splitting by 0.07 mm/s.", "At Ir the calculation gives a contact hyperfine field of −44.8 T, counted as positive along the crystal's net spin moment.", "By Löwdin's projections in the DFT code, Ir's d orbitals hold 8.00 electrons, and dxy + dx²−y² − (dxz + dyz)/2 − dz² is −0.25, with z along the axis of Vzz. These counts move charge from anions to cations, so they compare only between sites with like neighbours, and to about 0.03 electron. A positive imbalance makes Vzz more positive, but uneven p orbitals, which aren't counted, often outweigh it.", "The isomer shift is against Ir metal, from the density at the nucleus by a straight line that is fitted to the measured shifts of 7 sites. So few sites make the known error itself unsure, and five of them are complex ions, which we calculated in salts of our own choice.", "The remaining notes are on the crystal's structure and ground state.", "Another structure of this formula, one built by analogy with a form of Mn₃Ir, in space group P6_3/mmc, lies 47 meV per atom below the crystal."]}, "run_times": {"this_property": ["r²SCAN single point with electric field gradients (4 atoms, 25,886 k-points, spin-polarised): 61 s on 16 vCPUs (Intel Xeon).", "r²SCAN single point with electric field gradients on a coarser k-mesh as a check (4 atoms, 9,610 k-points, spin-polarised): 3.6 min on 4 vCPUs (Intel Xeon).", "r²SCAN single point (4 atoms, 5,000 k-points, spin-polarised): 1.9 min on 4 vCPUs (Intel Xeon).", "Together these used 38 vCPU-minutes."]}}